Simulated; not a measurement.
{"formula": "PbTe", "space_group": "Fm-3m", "property": "Seebeck coefficient against doping and temperature", "of": {"carriers": "electrons"}, "method": {"name": "Boltzmann equation at a constant relaxation time, on HSE06's bands with spin–orbit coupling, as our own script fitted them to its levels and r²SCAN's", "program": "The DFT code and BoltzTraP2 26.3.1", "known_error": "In our tests on five undoped semimetals at 300 K, it had the wrong sign in two, and missed the measured coefficients by 8 to 79 μV/K, while it gave another, Fe₂VAl, a false gap of about 1 eV. In our tests on 16 doped crystals with gaps under 1 eV in r²SCAN, it missed 66 measured coefficients by 20 μV/K in the median, and nine in ten by under 70."}, "notes": ["BoltzTraP2 interpolated the bands from 260 k-points that symmetry leaves distinct, and misses further points near the edges by about 2 meV.", "The undoped values hang on the gap, and the coefficient above all on the assumption that electrons and holes have the same relaxation time. At 300 K they hold only for a perfect crystal, since a real one's defects can outnumber so few carriers.", "Each mass is that of one parabolic band with as many electrons and the same conductivity or Seebeck coefficient. Those are of the electrons alone, and count the undoped crystal's own among them.", "While one sign of carrier conducts, the coefficient depends on how the relaxation time changes with energy, and not on its length. The second set of values has scattering in proportion to the density of states, which in doped crystals missed measurements by more, nearly always falling short, and sometimes had the wrong sign.", "Doping only moves the Fermi level in the static crystal's bands, which is crude at 10²¹ per cm³. Phonon drag and polarons are left out, and whether the crystal can be so doped or so heated isn't calculated.", "The remaining notes are on the crystal's structure and ground state.", "The ground state's two gaps alone don't show whether spin–orbit coupling has inverted the bands.", "Without spin–orbit coupling, the gap in r²SCAN+rVV10 of a compound of Pb, Bi or Po can be far wider than the real one, as it is in PbTe and Bi₂Te₃.", "With spin–orbit coupling a gap in r²SCAN+rVV10 is usually too narrow, unless the bands are inverted, so it needn't be nearer the real one than the gap without."], "caution": "Some of these results are doubtful; see the notes after them.", "values": {"net_doping_per_cm3": [1e+18, 1e+19, 1e+20, 1e+21], "seebeck_coefficient_microvolt_per_K": {"300 K": [-248, -101, -40, null], "600 K": [-126, -178, -81, null], "900 K": [-31, -130, -123, null]}, "seebeck_coefficient_with_scattering_by_density_of_states_microvolt_per_K": {"300 K": [-182, -40, -2, null], "600 K": [-157, -97, -9, null], "900 K": [-115, -109, -26, null]}, "conductivity_over_relaxation_time_1e18_per_ohm_m_s": {"300 K": [0.58, 4.5, 25, null], "600 K": [1.0, 3.8, 24, null], "900 K": [3.7, 4.8, 22, null]}, "undoped_seebeck_coefficient_microvolt_per_K": {"300 K": -46, "600 K": -34, "900 K": -14}, "undoped_seebeck_coefficient_with_scattering_by_density_of_states_microvolt_per_K": {"300 K": -133, "600 K": -135, "900 K": -114}, "undoped_conductivity_over_relaxation_time_1e18_per_ohm_m_s": {"300 K": 0.045, "600 K": 0.91, "900 K": 3.6}, "undoped_carriers_of_each_sign_per_cm3": {"300 K": 4.2e+16, "600 K": 1.4e+18, "900 K": 7.5e+18}, "fermi_level_above_the_conduction_band_bottom_eV": {"300 K": [0.0, 0.09, 0.3, null], "600 K": [-0.05, 0.05, 0.28, null], "900 K": [-0.03, 0.02, 0.25, null]}, "conductivity_mass_in_electron_masses": {"300 K": [0.049, 0.062, 0.11, null], "600 K": [0.067, 0.075, 0.12, null], "900 K": [0.089, 0.093, 0.13, null]}, "seebeck_mass_in_electron_masses": {"300 K": [0.15, 0.17, 0.29, null], "600 K": [0.18, 0.2, 0.31, null], "900 K": [0.23, 0.24, 0.34, null]}, "highest_power_factor_over_relaxation_time_1e10_W_per_m_K2_s": {"300 K": 5.1, "600 K": 22, "900 K": 51}, "doping_at_that_power_factor_per_cm3": {"300 K": 4e+20, "600 K": 4e+20, "900 K": 4e+20}, "seebeck_coefficient_at_that_power_factor_microvolt_per_K": {"300 K": -29, "600 K": -58, "900 K": -86}, "with_a_coefficient_of_at_least_100_microvolt_per_K": {"highest_power_factor_over_relaxation_time_1e10_W_per_m_K2_s": {"300 K": 4.8, "600 K": 15, "900 K": 40}, "doping_at_that_power_factor_per_cm3": {"300 K": 5e+18, "600 K": 5e+19, "900 K": 2e+20}, "seebeck_coefficient_at_that_power_factor_microvolt_per_K": {"300 K": -134, "600 K": -100, "900 K": -101}}, "gap_of_these_bands_eV": 0.2}, "structure": {"cell": {"a": 6.492}, "sites": [["Pb", "4a", 0, 0, 0], ["Te", "4b", 0.5, 0.5, 0.5]], "relaxed_in": "r²SCAN+rVV10", "starting_structure": "a measured one from the Crystallography Open Database"}, "ground_state": {"method": "r²SCAN+rVV10", "program": "dft", "energy_above_hull_meV_per_atom": 0, "magnetic_order": "none"}, "notes_on_the_results": {"notes": ["The bands are r²SCAN's, corrected by a fit to HSE06's own levels at 58 k-points. Near the edges the fit misses a point that is left out of it by about 1 meV, on average.", "The bands have a gap of 0.20 eV, against a gap of 0.10 eV in r²SCAN with spin–orbit coupling.", "Within 0.3 eV of their bottom, the conduction bands have minima at L (4 valleys). Valleys with a barrier of under 15 meV between them count as one.", "The undoped crystal's own electrons and holes change the coefficient by 10 μV/K or more up to 10¹⁸ per cm³ at 600 K and up to 10¹⁹ at 900 K, and the second set's often at heavier doping and lower temperature too. Those values hang on the gap, and on giving electrons and holes the same relaxation time.", "A null Seebeck coefficient at one doping is where the Fermi level would lie over 0.5 eV beyond the gap, which wasn't calculated.", "The highest power factor is sought among the dopings of 10¹⁷ to 10²¹ per cm³ that give the coefficient the carriers' own sign, and leave the Fermi level within 0.5 eV of the gap. At 300, 600 and 900 K it is still rising at one of those limits. At 300, 600 and 900 K its coefficient is under 100 μV/K in size, so the carriers' own conduction of heat would leave a poor thermoelectric."]}, "run_times": {"this_property": ["r²SCAN single point, 2 runs (2 atoms): 1 s (5×5×5 k-mesh) and 2 s (8×8×8 k-mesh) on 4 vCPUs (Intel Xeon).", "r²SCAN single point with band energies, 2 runs (2 atoms, 5×5×5 k-mesh): 1 s (bands at 13 k-points) and 2 s (bands at 47 k-points) on 4 vCPUs (Intel Xeon).", "r²SCAN+SOC single point with band energies, 8 runs (2 atoms, 5×5×5 k-mesh): from 4 s (bands at 4 k-points) to 18 s (bands at 92 k-points) on 4 vCPUs, summing to 77 s.", "Gaussian-process model of a hybrid's correction to the bands, 3 runs: 1 to 2 s each on 4 vCPUs (AMD EPYC), summing to 4 s.", "HSE06+SOC single point with band energies, 2 runs (2 atoms, 5×5×5 k-mesh, light settings): 2.4 min (bands at 20 k-points) and 3.0 min (bands at 28 k-points) on 16 vCPUs (AMD EPYC).", "BoltzTraP2, band interpolation and Boltzmann transport (2 atoms, 3 bands, 260 irreducible k-points): 13 s on 4 vCPUs (AMD EPYC).", "BoltzTraP2, band interpolation and search for valleys (2 atoms, 3 bands, 260 irreducible k-points): 13 s on 4 vCPUs (AMD EPYC).", "Together these used 94 vCPU-minutes."]}}